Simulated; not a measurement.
{"material": "amorphous Be₀.₇Nb₀.₃O₁.₄₅ on Si", "family": "amorphous insulators on silicon, germanium and other cubic channels", "design": {"channel": "Si", "host": "Be", "guest": "Nb", "share": 0.3, "nitrogen": 0}, "what": "one periodic stack of amorphous Be₀.₇Nb₀.₃O₁.₄₅ and Si(001), with two interfaces", "formula": "Be37Nb16O93Si88", "method": "A stack is periodic, with two abrupt interfaces on Si(001), and has no native oxide, interlayer, hydrogen or fixed charge. The insulator has just enough extra anions to take the electrons of the faces' cut bonds. The insulator was melted and quenched between the faces by the learned potential PET-MAD, with every mass set to 25 u, under restraints that keep the channel whole, its back bonds free of anions, the anions apart and the film unpolarised. Then r²SCAN relaxed it for up to about eight steps at one k-point, with the channel's inner planes held, and lined up the two sides by the potentials at their atoms. The insulator's edges are medians over 6 cells of the glass alone, which PET-MAD quenched and r²SCAN relaxed. They are from PBE0 with 1/ε∞ of exact exchange, in one snapshot of PET-MAD's zero-point and 300 K vibrations. The channel's edges are HSE06's at r²SCAN's lattice, with the valence edge raised as spin–orbit coupling raises r²SCAN's. The code is our DFT code, but for the channel's lattice and spin–orbit shift and the glass's ε∞, which are VASP's.", "check_against_measurements": {"summary": "This method failed its check, against internal photoemission from one group on 12 channels and photoemission from seven groups on silicon. Between channels, a change in the insulator's conduction edge over the channel's valence edge was 0.68 eV off (root mean square), where 0.5 was allowed and predicting no change gives 0.70. A change of insulator was 0.69 eV off for electrons, against 0.64, and 0.87 for holes, against 0.92. Without silica, both were about twice as far off as predicting no change. Against internal photoemission, the conduction edges of insulators other than silica lay 0.5 eV too low on silicon, on average, and 0.5 eV too high on germanium. Barriers for holes were 0.7 eV too high on average, and Al₂O₃'s and HfO₂'s on silicon 0.9 to 2.3 eV too high. Nine of the alloy channels weren't compared, SiGe among them. The channel's gap, which the barrier for electrons subtracts, is unchecked, as are the density, the permittivity and the bonds.", "properties": {}}, "caveats": ["The potential feels no long-range field, and it sets where the ions near the interface end up, and so the interface's dipole. Melting eight pairs again in r²SCAN moved their mean barriers by up to 0.7 eV, and the standard errors leave that out.", "A stack has a gap if r²SCAN gives it over 0.3 eV at its one k-point. The others are averaged in, and the mean is unsound if they are the majority.", "By our own rule, a cell is partly crystallised if its cations' strongest Bragg peak is over half a perfect crystal's. Glassy ones have 0.15 to 0.4 of it, and some lie between.", "The hybrid's gaps of these glasses can miss those of real films by about 2 eV either way. Silica's is 9.9 eV against a measured 8.9 (Afanas'ev and Stesmans, 2000)."], "this_stack": {"electron_barrier_ev": null, "hole_barrier_ev": null, "r2scan_gap_at_one_k_point_ev": 0.132}, "mean_of_all_stacks": {"electron_barrier_ev": null, "hole_barrier_ev": null, "percent_with_a_gap": 20.0}, "partly_crystallised": false, "strongest_bragg_peak_of_the_cations": 0.131, "mean_atom_of_the_channel_faces": {"bonds_to_insulator_anions": 2.0, "bonds_to_insulator_cations": 0.0, "bonds_along_the_face": 0.0, "share_with_under_four_bonds": 0.0}, "largest_force_left_ev_angstrom": 0.092, "quench_ps": 15.3, "structure_from_learned_potential": {"lattice_angstrom": [[10.88, 0.0, 0.0], [0.0, 10.88, 0.0], [0.0, 0.0, 29.178]], "sites_fractional": [["Si", 0.0091, 0.0187, 0.4703], ["Si", 0.2123, 0.2315, 0.4738], ["Si", 0.9768, 0.4651, 0.4742], ["Si", 0.2668, 0.7571, 0.465], ["Si", 0.4659, 0.9683, 0.4676], ["Si", 0.7665, 0.2624, 0.4669], ["Si", 0.5191, 0.5133, 0.4634], ["Si", 0.7196, 0.7207, 0.4647], ["Si", 0.1171, 0.3699, 0.4218], ["Si", 0.3655, 0.1262, 0.4259], ["Si", 0.1211, 0.8747, 0.4231], ["Si", 0.376, 0.6216, 0.4176], ["Si", 0.6292, 0.372, 0.419], ["Si", 0.8758, 0.1243, 0.4196], ["Si", 0.6178, 0.8713, 0.4202], ["Si", 0.8766, 0.6171, 0.4248], ["Si", 0.9979, 0.2484, 0.3724], ["Si", 0.2469, 0.0, 0.3751], ["Si", 0.998, 0.7478, 0.3761], ["Si", 0.2455, 0.4955, 0.3744], ["Si", 0.4958, 0.2464, 0.3757], ["Si", 0.7477, 0.9982, 0.3745], ["Si", 0.4985, 0.7481, 0.3715], ["Si", 0.7526, 0.4997, 0.3735], ["Si", 0.125, 0.125, 0.3263], ["Si", 0.375, 0.375, 0.3263], ["Si", 0.125, 0.625, 0.3263], ["Si", 0.375, 0.875, 0.3263], ["Si", 0.625, 0.125, 0.3263], ["Si", 0.875, 0.375, 0.3263], ["Si", 0.625, 0.625, 0.3263], ["Si", 0.875, 0.875, 0.3263], ["Si", 0.0, 0.0, 0.2797], ["Si", 0.25, 0.25, 0.2797], ["Si", 0.0, 0.5, 0.2797], ["Si", 0.25, 0.75, 0.2797], ["Si", 0.5, 0.0, 0.2797], ["Si", 0.75, 0.25, 0.2797], ["Si", 0.5, 0.5, 0.2797], ["Si", 0.75, 0.75, 0.2797], ["Si", 0.125, 0.375, 0.233], ["Si", 0.375, 0.125, 0.233], ["Si", 0.125, 0.875, 0.233], ["Si", 0.375, 0.625, 0.233], ["Si", 0.625, 0.375, 0.233], ["Si", 0.875, 0.125, 0.233], ["Si", 0.625, 0.875, 0.233], ["Si", 0.875, 0.625, 0.233], ["Si", 0.0, 0.25, 0.1864], ["Si", 0.25, 0.0, 0.1864], ["Si", 0.0, 0.75, 0.1864], ["Si", 0.25, 0.5, 0.1864], ["Si", 0.5, 0.25, 0.1864], ["Si", 0.75, 0.0, 0.1864], ["Si", 0.5, 0.75, 0.1864], ["Si", 0.75, 0.5, 0.1864], ["Si", 0.125, 0.125, 0.1398], ["Si", 0.375, 0.375, 0.1398], ["Si", 0.125, 0.625, 0.1398], ["Si", 0.375, 0.875, 0.1398], ["Si", 0.625, 0.125, 0.1398], ["Si", 0.875, 0.375, 0.1398], ["Si", 0.625, 0.625, 0.1398], ["Si", 0.875, 0.875, 0.1398], ["Si", 0.0036, 0.9996, 0.0938], ["Si", 0.2474, 0.2517, 0.0948], ["Si", 0.0007, 0.5046, 0.0917], ["Si", 0.2451, 0.7529, 0.0926], ["Si", 0.5061, 0.9983, 0.0942], ["Si", 0.7491, 0.2503, 0.0921], ["Si", 0.5079, 0.4974, 0.0923], ["Si", 0.7529, 0.7449, 0.0918], ["Si", 0.1315, 0.3808, 0.0471], ["Si", 0.3798, 0.1291, 0.0522], ["Si", 0.1259, 0.8841, 0.0435], ["Si", 0.3756, 0.6242, 0.0504], ["Si", 0.6381, 0.3798, 0.0415], ["Si", 0.8809, 0.1249, 0.0485], ["Si", 0.6324, 0.875, 0.0462], ["Si", 0.8786, 0.6271, 0.0413], ["Si", 0.9925, 0.2663, 0.0037], ["Si", 0.2803, 0.9956, 0.002], ["Si", 0.9844, 0.7771, 0.9965], ["Si", 0.2807, 0.4829, 0.0012], ["Si", 0.4827, 0.2679, 0.0049], ["Si", 0.7797, 0.9825, 0.0014], ["Si", 0.4733, 0.7736, 0.007], ["Si", 0.7889, 0.4765, 0.9902], ["O", 0.4392, 0.5467, 0.691], ["O", 0.1121, 0.8383, 0.6595], ["O", 0.367, 0.9737, 0.7704], ["O", 0.9651, 0.4235, 0.7193], ["O", 0.753, 0.3021, 0.697], ["O", 0.5216, 0.0166, 0.5167], ["Be", 0.8812, 0.9367, 0.7697], ["Be", 0.5135, 0.9598, 0.5691], ["Be", 0.1456, 0.6049, 0.9229], ["O", 0.5124, 0.7195, 0.9563], ["O", 0.8746, 0.884, 0.8707], ["O", 0.1746, 0.0858, 0.7504], ["O", 0.4176, 0.2773, 0.5977], ["Be", 0.776, 0.4284, 0.8118], ["O", 0.2534, 0.7613, 0.5881], ["Nb", 0.5399, 0.765, 0.8959], ["O", 0.8013, 0.5145, 0.6587], ["Be", 0.7634, 0.5684, 0.89], ["O", 0.4477, 0.0991, 0.8865], ["Be", 0.6339, 0.097, 0.5329], ["O", 0.6676, 0.6758, 0.8058], ["O", 0.2445, 0.5449, 0.9543], ["Be", 0.4477, 0.1483, 0.6186], ["O", 0.6633, 0.7332, 0.6421], ["O", 0.2706, 0.0664, 0.9527], ["Be", 0.6834, 0.0433, 0.8018], ["O", 0.8966, 0.6987, 0.6818], ["O", 0.4105, 0.7746, 0.6438], ["Nb", 0.683, 0.7366, 0.5762], ["O", 0.9222, 0.9467, 0.7159], ["Nb", 0.1153, 0.6502, 0.5635], ["O", 0.8597, 0.324, 0.8298], ["O", 0.0528, 0.2547, 0.7737], ["O", 0.8817, 0.8859, 0.977], ["O", 0.6602, 0.6541, 0.7169], ["O", 0.7681, 0.4789, 0.7628], ["Be", 0.2027, 0.4981, 0.8115], ["O", 0.2047, 0.7178, 0.8903], ["Be", 0.9946, 0.2891, 0.7263], ["O", 0.2164, 0.0348, 0.8553], ["Nb", 0.113, 0.2091, 0.6426], ["O", 0.5384, 0.1466, 0.6632], ["Be", 0.607, 0.3733, 0.878], ["O", 0.8677, 0.3643, 0.4855], ["Be", 0.9467, 0.9511, 0.9099], ["O", 0.0848, 0.9414, 0.9215], ["Nb", 0.3851, 0.4253, 0.5655], ["O", 0.5384, 0.0568, 0.8058], ["O", 0.2688, 0.4407, 0.8553], ["Nb", 0.1203, 0.1283, 0.9051], ["Nb", 0.2619, 0.2435, 0.7559], ["Be", 0.2456, 0.9579, 0.74], ["O", 0.2149, 0.6722, 0.5055], ["O", 0.7018, 0.1938, 0.5088], ["O", 0.6939, 0.7061, 0.8888], ["O", 0.4156, 0.2077, 0.7332], ["O", 0.6424, 0.0464, 0.5833], ["Be", 0.3417, 0.3026, 0.8613], ["O", 0.0794, 0.2724, 0.8646], ["Nb", 0.5209, 0.0631, 0.736], ["Be", 0.0048, 0.3228, 0.8202], ["Be", 0.1542, 0.387, 0.8856], ["O", 0.5225, 0.8044, 0.5684], ["O", 0.2548, 0.6419, 0.8048], ["Be", 0.9978, 0.5359, 0.8554], ["O", 0.8892, 0.3645, 0.9866], ["O", 0.7666, 0.7772, 0.514], ["Be", 0.3979, 0.4876, 0.8719], ["O", 0.226, 0.4819, 0.5757], ["Nb", 0.696, 0.2136, 0.65], ["Be", 0.7601, 0.9892, 0.6037], ["Be", 0.9025, 0.06, 0.6847], ["O", 0.3208, 0.2203, 0.8153], ["Be", 0.8899, 0.8512, 0.5375], ["Be", 0.7537, 0.6534, 0.6757], ["Nb", 0.373, 0.0049, 0.8341], ["O", 0.9441, 0.0916, 0.8915], ["O", 0.9815, 0.182, 0.688], ["O", 0.1614, 0.8441, 0.7523], ["Be", 0.0526, 0.1092, 0.7776], ["O", 0.7171, 0.0595, 0.9589], ["O", 0.9325, 0.9686, 0.5129], ["Be", 0.2983, 0.7162, 0.851], ["O", 0.0901, 0.6344, 0.7375], ["Be", 0.1749, 0.7125, 0.7694], ["Be", 0.4032, 0.7126, 0.5927], ["Be", 0.1323, 0.3841, 0.5515], ["Nb", 0.3902, 0.5543, 0.7487], ["O", 0.0519, 0.4789, 0.8082], ["Be", 0.0274, 0.5125, 0.7539], ["O", 0.446, 0.5709, 0.5883], ["O", 0.2353, 0.3069, 0.5215], ["O", 0.7244, 0.5737, 0.5764], ["O", 0.4634, 0.6142, 0.8641], ["O", 0.9265, 0.7806, 0.7792], ["Nb", 0.2728, 0.9123, 0.6315], ["O", 0.8086, 0.8642, 0.5876], ["O", 0.6791, 0.4771, 0.8525], ["O", 0.5279, 0.5124, 0.7818], ["O", 0.6991, 0.3343, 0.6069], ["O", 0.9505, 0.0362, 0.7992], ["O", 0.4695, 0.3685, 0.8765], ["Nb", 0.8125, 0.7659, 0.826], ["O", 0.6781, 0.1066, 0.7466], ["O", 0.0552, 0.7195, 0.9522], ["Be", 0.8173, 0.4314, 0.7129], ["O", 0.1642, 0.0576, 0.6201], ["O", 0.6144, 0.6208, 0.4826], ["Nb", 0.5222, 0.7476, 0.6922], ["O", 0.7541, 0.521, 0.9403], ["O", 0.3765, 0.8817, 0.9928], ["O", 0.1138, 0.1209, 0.4861], ["O", 0.598, 0.9262, 0.8986], ["O", 0.2612, 0.4292, 0.7642], ["O", 0.2698, 0.2508, 0.9063], ["O", 0.6882, 0.2663, 0.8961], ["O", 0.501, 0.1882, 0.9568], ["O", 0.9983, 0.7546, 0.5462], ["Be", 0.3665, 0.1602, 0.929], ["O", 0.748, 0.9148, 0.7936], ["Nb", 0.6185, 0.104, 0.9082], ["Be", 0.1268, 0.8079, 0.9174], ["O", 0.0709, 0.5003, 0.8976], ["O", 0.3658, 0.8628, 0.483], ["Be", 0.9314, 0.5829, 0.6505], ["O", 0.3059, 0.9611, 0.6892], ["O", 0.7445, 0.0963, 0.8492], ["O", 0.0332, 0.5906, 0.616], ["O", 0.5591, 0.9093, 0.7068], ["O", 0.3945, 0.8368, 0.8551], ["O", 0.2113, 0.281, 0.6861], ["Be", 0.7408, 0.47, 0.6121], ["Be", 0.6717, 0.583, 0.762], ["O", 0.061, 0.1977, 0.9618], ["O", 0.8793, 0.6118, 0.8561], ["O", 0.4037, 0.0133, 0.6018], ["O", 0.4599, 0.4384, 0.5066], ["Be", 0.5811, 0.5722, 0.8293], ["O", 0.0435, 0.4888, 0.5243], ["O", 0.8101, 0.0705, 0.6445], ["Nb", 0.022, 0.7954, 0.709], ["Be", 0.7936, 0.2311, 0.8601], ["Be", 0.8824, 0.0277, 0.8469], ["O", 0.0749, 0.3047, 0.5944], ["O", 0.3835, 0.3752, 0.9919], ["O", 0.4177, 0.7281, 0.7452]]}, "structure_after_r2scan": {"lattice_angstrom": [[10.88, 0.0, 0.0], [0.0, 10.88, 0.0], [0.0, 0.0, 29.178]], "sites_fractional": [["Si", 0.0085, 0.0201, 0.4688], ["Si", 0.2107, 0.2326, 0.4719], ["Si", 0.9736, 0.4653, 0.4716], ["Si", 0.2652, 0.7584, 0.4636], ["Si", 0.4643, 0.9691, 0.4658], ["Si", 0.7651, 0.2622, 0.4652], ["Si", 0.5172, 0.5145, 0.4612], ["Si", 0.7164, 0.7219, 0.4631], ["Si", 0.116, 0.371, 0.4208], ["Si", 0.3651, 0.128, 0.4254], ["Si", 0.1195, 0.8755, 0.4227], ["Si", 0.3734, 0.6222, 0.417], ["Si", 0.6277, 0.3723, 0.4184], ["Si", 0.8748, 0.1245, 0.419], ["Si", 0.6167, 0.8732, 0.4194], ["Si", 0.8753, 0.6192, 0.4244], ["Si", 0.9973, 0.2481, 0.3718], ["Si", 0.2467, 0.0, 0.3748], ["Si", 0.998, 0.7482, 0.3753], ["Si", 0.245, 0.4953, 0.3735], ["Si", 0.4955, 0.2465, 0.3749], ["Si", 0.7479, 0.9985, 0.3737], ["Si", 0.4979, 0.7477, 0.3711], ["Si", 0.7521, 0.4998, 0.373], ["Si", 0.125, 0.125, 0.3263], ["Si", 0.375, 0.375, 0.3263], ["Si", 0.125, 0.625, 0.3263], ["Si", 0.375, 0.875, 0.3263], ["Si", 0.625, 0.125, 0.3263], ["Si", 0.875, 0.375, 0.3263], ["Si", 0.625, 0.625, 0.3263], ["Si", 0.875, 0.875, 0.3263], ["Si", 0.0, 0.0, 0.2797], ["Si", 0.25, 0.25, 0.2797], ["Si", 0.0, 0.5, 0.2797], ["Si", 0.25, 0.75, 0.2797], ["Si", 0.5, 0.0, 0.2797], ["Si", 0.75, 0.25, 0.2797], ["Si", 0.5, 0.5, 0.2797], ["Si", 0.75, 0.75, 0.2797], ["Si", 0.125, 0.375, 0.233], ["Si", 0.375, 0.125, 0.233], ["Si", 0.125, 0.875, 0.233], ["Si", 0.375, 0.625, 0.233], ["Si", 0.625, 0.375, 0.233], ["Si", 0.875, 0.125, 0.233], ["Si", 0.625, 0.875, 0.233], ["Si", 0.875, 0.625, 0.233], ["Si", 0.0, 0.25, 0.1864], ["Si", 0.25, 0.0, 0.1864], ["Si", 0.0, 0.75, 0.1864], ["Si", 0.25, 0.5, 0.1864], ["Si", 0.5, 0.25, 0.1864], ["Si", 0.75, 0.0, 0.1864], ["Si", 0.5, 0.75, 0.1864], ["Si", 0.75, 0.5, 0.1864], ["Si", 0.125, 0.125, 0.1398], ["Si", 0.375, 0.375, 0.1398], ["Si", 0.125, 0.625, 0.1398], ["Si", 0.375, 0.875, 0.1398], ["Si", 0.625, 0.125, 0.1398], ["Si", 0.875, 0.375, 0.1398], ["Si", 0.625, 0.625, 0.1398], ["Si", 0.875, 0.875, 0.1398], ["Si", 0.0033, 0.9995, 0.0934], ["Si", 0.2468, 0.2522, 0.0944], ["Si", 0.0007, 0.505, 0.0911], ["Si", 0.2453, 0.7522, 0.0923], ["Si", 0.5064, 0.9984, 0.0938], ["Si", 0.7486, 0.25, 0.092], ["Si", 0.5066, 0.4977, 0.0918], ["Si", 0.7528, 0.7449, 0.0914], ["Si", 0.1309, 0.3812, 0.0457], ["Si", 0.3777, 0.1271, 0.0516], ["Si", 0.1255, 0.8832, 0.0427], ["Si", 0.3733, 0.6229, 0.0488], ["Si", 0.6367, 0.3786, 0.0408], ["Si", 0.8801, 0.1248, 0.0477], ["Si", 0.6326, 0.8746, 0.0449], ["Si", 0.8763, 0.6268, 0.0397], ["Si", 0.9892, 0.268, 0.0034], ["Si", 0.28, 0.9932, 0.001], ["Si", 0.9854, 0.7764, 0.9952], ["Si", 0.2806, 0.4808, 0.9985], ["Si", 0.4804, 0.2665, 0.0047], ["Si", 0.7811, 0.9823, 0.9999], ["Si", 0.4716, 0.7741, 0.0066], ["Si", 0.7854, 0.475, 0.9894], ["O", 0.4303, 0.5499, 0.69], ["O", 0.104, 0.8401, 0.6592], ["O", 0.3632, 0.975, 0.7695], ["O", 0.9584, 0.4233, 0.7192], ["O", 0.7464, 0.305, 0.6973], ["O", 0.5182, 0.0177, 0.5154], ["Be", 0.8775, 0.9363, 0.7707], ["Be", 0.5091, 0.9613, 0.5675], ["Be", 0.143, 0.6015, 0.9217], ["O", 0.5113, 0.7153, 0.9561], ["O", 0.8678, 0.8804, 0.8714], ["O", 0.1689, 0.0847, 0.7501], ["O", 0.4138, 0.2788, 0.595], ["Be", 0.7695, 0.4357, 0.812], ["O", 0.2469, 0.765, 0.5881], ["Nb", 0.5329, 0.7661, 0.8965], ["O", 0.7956, 0.5179, 0.6579], ["Be", 0.7536, 0.5672, 0.8894], ["O", 0.443, 0.0993, 0.8849], ["Be", 0.6305, 0.098, 0.5317], ["O", 0.6554, 0.6796, 0.8052], ["O", 0.2471, 0.5364, 0.9496], ["Be", 0.4437, 0.1512, 0.6169], ["O", 0.6563, 0.7346, 0.6407], ["O", 0.2665, 0.0648, 0.9515], ["Be", 0.68, 0.0447, 0.8017], ["O", 0.8885, 0.7035, 0.6807], ["O", 0.4077, 0.7755, 0.6419], ["Nb", 0.6786, 0.7382, 0.5745], ["O", 0.9166, 0.9493, 0.7167], ["Nb", 0.1087, 0.6492, 0.5612], ["O", 0.851, 0.3273, 0.8286], ["O", 0.0448, 0.2528, 0.7731], ["O", 0.8854, 0.889, 0.9725], ["O", 0.6531, 0.6565, 0.7158], ["O", 0.7621, 0.4851, 0.7625], ["Be", 0.1963, 0.4964, 0.8103], ["O", 0.2036, 0.7122, 0.8882], ["Be", 0.9871, 0.2882, 0.7258], ["O", 0.2116, 0.0355, 0.8526], ["Nb", 0.1072, 0.2106, 0.6413], ["O", 0.5339, 0.1518, 0.661], ["Be", 0.5973, 0.3774, 0.8786], ["O", 0.8662, 0.3642, 0.4837], ["Be", 0.9411, 0.944, 0.9134], ["O", 0.0849, 0.9369, 0.919], ["Nb", 0.3784, 0.4255, 0.5625], ["O", 0.5345, 0.0569, 0.8052], ["O", 0.259, 0.4391, 0.8547], ["Nb", 0.1146, 0.1248, 0.906], ["Nb", 0.2562, 0.2433, 0.7548], ["Be", 0.2411, 0.957, 0.7394], ["O", 0.2139, 0.6765, 0.5055], ["O", 0.7001, 0.1931, 0.5071], ["O", 0.6852, 0.7044, 0.8878], ["O", 0.408, 0.2059, 0.7308], ["O", 0.6372, 0.0468, 0.5822], ["Be", 0.3343, 0.3038, 0.8609], ["O", 0.0713, 0.2698, 0.864], ["Nb", 0.5157, 0.0635, 0.7365], ["Be", 0.9968, 0.3203, 0.8198], ["Be", 0.1432, 0.3858, 0.8846], ["O", 0.5175, 0.8059, 0.5668], ["O", 0.2508, 0.6393, 0.8025], ["Be", 0.9898, 0.5351, 0.8546], ["O", 0.8876, 0.3645, 0.9833], ["O", 0.7611, 0.7803, 0.5126], ["Be", 0.3833, 0.4896, 0.876], ["O", 0.2197, 0.4837, 0.5742], ["Nb", 0.6922, 0.2165, 0.6498], ["Be", 0.7536, 0.9897, 0.6036], ["Be", 0.8965, 0.0607, 0.6846], ["O", 0.3168, 0.225, 0.8139], ["Be", 0.8851, 0.8527, 0.5356], ["Be", 0.7465, 0.6564, 0.6747], ["Nb", 0.3679, 0.0036, 0.8339], ["O", 0.94, 0.0856, 0.8932], ["O", 0.9749, 0.1833, 0.6869], ["O", 0.1563, 0.8437, 0.7517], ["Be", 0.0486, 0.1077, 0.7784], ["O", 0.7182, 0.059, 0.9567], ["O", 0.9318, 0.969, 0.5115], ["Be", 0.3035, 0.7064, 0.8504], ["O", 0.0811, 0.6356, 0.7373], ["Be", 0.1656, 0.7125, 0.7696], ["Be", 0.3993, 0.7134, 0.5911], ["Be", 0.1287, 0.3861, 0.5497], ["Nb", 0.3811, 0.557, 0.7477], ["O", 0.0457, 0.479, 0.8075], ["Be", 0.0197, 0.5129, 0.7537], ["O", 0.4383, 0.5724, 0.5854], ["O", 0.2335, 0.3107, 0.5196], ["O", 0.7211, 0.5757, 0.5754], ["O", 0.4464, 0.6164, 0.8633], ["O", 0.9202, 0.7814, 0.78], ["Nb", 0.2672, 0.9133, 0.6297], ["O", 0.8036, 0.8657, 0.5863], ["O", 0.667, 0.4796, 0.8515], ["O", 0.5197, 0.5154, 0.7804], ["O", 0.699, 0.3353, 0.606], ["O", 0.9478, 0.0338, 0.8008], ["O", 0.4597, 0.3725, 0.8779], ["Nb", 0.8035, 0.7668, 0.8261], ["O", 0.6732, 0.1077, 0.7464], ["O", 0.0552, 0.7168, 0.9507], ["Be", 0.811, 0.4339, 0.7131], ["O", 0.159, 0.0586, 0.6191], ["O", 0.6119, 0.6218, 0.4809], ["Nb", 0.5156, 0.7505, 0.6913], ["O", 0.7466, 0.5175, 0.939], ["O", 0.3764, 0.8809, 0.9887], ["O", 0.1131, 0.1222, 0.4851], ["O", 0.5914, 0.9262, 0.8975], ["O", 0.2532, 0.4284, 0.7626], ["O", 0.2644, 0.2466, 0.9047], ["O", 0.6786, 0.2678, 0.8937], ["O", 0.4984, 0.1856, 0.9558], ["O", 0.9919, 0.7529, 0.5433], ["Be", 0.3621, 0.1588, 0.9279], ["O", 0.7425, 0.9156, 0.7932], ["Nb", 0.6139, 0.1047, 0.9085], ["Be", 0.1278, 0.8038, 0.9157], ["O", 0.0619, 0.4998, 0.8969], ["O", 0.3644, 0.8638, 0.4813], ["Be", 0.9248, 0.5883, 0.6495], ["O", 0.2984, 0.9571, 0.6882], ["O", 0.7409, 0.0964, 0.8489], ["O", 0.0265, 0.5952, 0.615], ["O", 0.5529, 0.9133, 0.7049], ["O", 0.391, 0.8365, 0.8538], ["O", 0.2056, 0.2815, 0.6847], ["Be", 0.7378, 0.4724, 0.6112], ["Be", 0.6628, 0.5869, 0.7614], ["O", 0.0584, 0.1976, 0.9612], ["O", 0.8685, 0.6067, 0.8537], ["O", 0.3983, 0.015, 0.6007], ["O", 0.4562, 0.4395, 0.5044], ["Be", 0.5684, 0.5744, 0.8285], ["O", 0.04, 0.4909, 0.5221], ["O", 0.8039, 0.0708, 0.6443], ["Nb", 0.0154, 0.7975, 0.7089], ["Be", 0.7832, 0.2339, 0.8581], ["Be", 0.8792, 0.0256, 0.8487], ["O", 0.0704, 0.3043, 0.5925], ["O", 0.383, 0.3726, 0.9891], ["O", 0.4117, 0.7314, 0.7441]]}, "definitions": "The barrier for holes is the channel's valence edge less the insulator's, and that for electrons is the insulator's conduction edge less the channel's. By our own rule, the glass's valence edge passes over one filled level for every 20 anions, which in oxides usually puts it 0.2 to 0.7 eV under the highest, and with nitrogen can put it further. Its conduction edge passes over up to as many empty levels that are spread over fewer than ten atoms.", "notes_on_the_results": {"why_null": "Most of this design's stacks have no gap, so charge can cross their interfaces and pin the line-up. The mean barriers are left null, as are those of each stack with no gap."}, "run_times": ["r²SCAN and HSE06 on the channel's crystal in our DFT code (8 atoms): 26 s on 16 vCPUs (Intel Xeon).", "melt, quench and vibrations of the glass with PET-MAD, 6 runs (130 atoms): 1,190 to 4,133 s each on 4 vCPUs (AMD EPYC, Intel Xeon).", "r²SCAN relaxation of the glass in our DFT code, 6 runs (130 atoms): 104 to 1,177 s each on 16 vCPUs (AMD EPYC, Intel Xeon).", "levels of the glass in our DFT code, once with HSE06 and twice with dielectric-dependent PBE0, 6 runs (130 atoms): 264 to 456 s each on 16 vCPUs (AMD EPYC, Intel Xeon).", "melt and quench of the insulator on the channel with PET-MAD, 10 runs (234 atoms): 614 to 2,981 s each on 16 vCPUs (AMD EPYC, Intel Xeon).", "r²SCAN relaxation of the stack in our DFT code, 10 runs (234 atoms): 98 to 318 s each on 16 vCPUs (AMD EPYC, Intel Xeon)."]}